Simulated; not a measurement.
{"formula": "Ca2PbF8", "space_group": "C2/m", "property": "orbital make-up of the electronic states", "method": {"name": "r²SCAN, with Löwdin's projections of the states", "program": "our DFT code", "known_error": "In our tests on 61 crystals, our DFT code and VASP agreed within 0.05 eV on a centre and 1 point on a share nine times in ten, but another choice of orbitals often changes a share by 10 to 60% of itself, and typically moves a centre by 0.1 eV, or by 0.3 for an early metal's d and 0.7 for a metal's p."}, "notes": ["Our DFT code projects the states on free atoms' orbitals, made orthogonal by Löwdin's method, and our own script averages over energy, so counts and shares are approximate.", "A shell's centre is the mean energy of the middle 80% of its filled states, over all its element's atoms, and its marks are the means around their 10% and 90% points. Its count includes its share of the bonds, so a formally empty shell has one too.", "What a shell has below the lowest energy that is counted, as in the 2s bands of N, O and F, is left out, so its count can be short.", "Energies are from the valence-band top, and states are counted down to −12 eV, or −17 for Pb 6s. A shell may have gaps between its marks, so its centre is a mean and needn't be a level. Weight in a distant band can pull a mark far out, and the centre too.", "The shares of the highest filled and the lowest empty state are means over any states that are degenerate with them. Those within 0.3 eV can differ, since a flatter band nearby can outweigh that state.", "The rest of the states lies in shells that aren't named, such as most elements' outer s, or in no orbital, as between the atoms. Most metals' empty p shells aren't projected on, so their neighbours' counts and shares take in part of that weight.", "The empty d shell of Ca is projected on for the shares, and not for the counts.", "The d shell of Ca is wide enough to take in part of the neighbours' states, so its weight in the filled states can be too high.", "These states are calculated without spin–orbit coupling, which would split Pb 6p.", "The remaining notes are on the crystal's structure and ground state.", "The gap of a halide in r²SCAN is typically 25 to 35% too narrow, by our tests."], "structure": {"cell": {"a": 9.858, "b": 7.436, "c": 4.537, "beta": 108.37}, "sites": [["Ca", "4i", 0.3464, 0, 0.6422], ["Pb", "2a", 0, 0, 0], ["F", "4i", 0.1272, 0, 0.7239], ["F", "4i", 0.4133, 0, 0.1946], ["F", "8j", 0.144, 0.1916, 0.2586]], "relaxed_in": "r²SCAN", "starting_structure": "a calculated one from the Alexandria database"}, "values": {"filled_shells": {"Pb 6s": {"electrons_per_atom": 0.8, "centre_eV": -6.56, "lower_mark_eV": -6.7, "upper_mark_eV": -6.4}, "Pb 6p": {"electrons_per_atom": 0.6, "centre_eV": -3.39, "lower_mark_eV": -3.8, "upper_mark_eV": -2.1}, "F 2p": {"electrons_per_atom": 5.7, "centre_eV": -1.57, "lower_mark_eV": -3.3, "upper_mark_eV": -0.3}}, "shares_within_0.3_eV_of_the_valence_band_top_percent": {"F 2p": 97, "Ca 3d": 2, "the rest": 1}, "shares_within_0.3_eV_of_the_conduction_band_bottom_percent": {"Pb 6s": 45, "F 2p": 37, "Ca 3d": 2, "the rest": 16}, "shares_of_the_highest_filled_state_percent": {"F 2p": 99}, "shares_of_the_lowest_empty_state_percent": {"Pb 6s": 43, "F 2p": 34, "Ca 3d": 2, "the rest": 21}}, "ground_state": {"method": "r²SCAN", "program": "our DFT code", "energy_above_hull_meV_per_atom": 30, "magnetic_order": "none"}, "run_times": {"this_property": ["Our DFT code, r²SCAN single point with density of states, 2 runs (11 atoms, 150 k-points, 1,300-point k-mesh for the density of states): 27 to 36 s each on 16 vCPUs (Intel Xeon).", "Of these, the runs added for the analysis of the shells (methods run: r²SCAN) used 7.2 vCPU-minutes.", "Of these, the runs added for the analysis of the band edges (methods run: r²SCAN) used 9.6 vCPU-minutes.", "A calculation may also rest on runs that weren't added for it."]}}